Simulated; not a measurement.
{"defect": "one of the stack's own Si–Si bonds", "passivant": "H and F", "place": "1.2 Å into the Si from interface 1, Si(001) under nitrided SiO₂", "stack": "nitrided SiO₂ on Si(001)", "series": ["the passivants of one bond (at Si128–Si129, one of the stack's own Si–Si bonds) in a stack of nitrided SiO₂ on Si(001), by the passivant"], "model": "The clean cell has 262 atoms and is 12.2 × 12.2 Å in the plane. It repeats 18 Å of Si and 12 Å of amorphous SiO₂, with no vacuum. In the plane the Si has r²SCAN's lattice constant (a = 5.444 Å). The film is one small, fully bonded network of about 2.3 g/cm³, which stands in for the glass. It has six N atoms near interface 1 and three near interface 2, but its band edges and permittivity are taken as the pure oxide's. The channel's atoms with one, two and three bonds to O or N number 4, 4 and 2 at interface 1, and 4, 6 and 1 at interface 2. The cell is one of 48 networks that were annealed by switching bonds under a model of springs, with five H atoms on chosen sorts of site. The learned potential PET-MAD relaxed the lowest, and r²SCAN chose among eight for a low energy, a clean gap, a small field in the channel and a usual density. The cell was aged until 47 anneals and pushes with PET-MAD proposed nothing that r²SCAN put 0.01 eV lower. r²SCAN then relaxed its atoms and its period. A real interface has many local structures, and this is only one.", "method": "Plane-wave PAW DFT in our DFT code, with waves that fade out about a cutoff of 510 eV and end at 561, the one k-point (¼, ¼, ¼) and 0.01 eV of Gaussian smearing. The meta-GGA r²SCAN and the screened hybrid HSE06 each relaxed all the atoms, at a fixed lattice. The learned potential PET-MAD, which knows no charge, relaxed 44 starts of the bare defect and 54 with the passivant, and proposed their forms. Rough neutral single points, and then the relaxed states' orbitals, suggested which charges could be stable with the Fermi level between about -1.6 and 2.7 eV on HSE06's scale below. No charge past ±4 was tried, nor past ±2 in a cell that differs from the clean one only by an O atom or an added H. r²SCAN relaxed the likeliest forms, and any that were built by rule, with the charge +2, +1 or 0 when bare and 0 with the passivant. In each charge that the bare defect or the passivated one held, it also relaxed any new form among the lowest two that another learned potential found from those forms and 32 or more distortions. For the bare and the passivated defect that search had two rounds, whose starts and forms are counted together, repeats included. The second had more and other distortions, and handed up to twice as many forms to r²SCAN. HSE06 relaxed the lowest of them, and further starts. Each charge's lowest state was then solved again with a free spin and a search for lower electronic states. A charge counts only if it stays at the defect, and its periodic images are removed by this study's own solution of Komsa and Pasquarello's model for layered dielectrics. The single points are only of the charges that HSE06 holds. So small a cell can't show a shallow level. A layer's band edges are calculated apart, in the same functional on a k-mesh, and lined up by the potential at its inner atoms. They are the bulk material's, and lack a thin layer's confinement, though a monolayer's are those of the lone sheet. A crystal's have r²SCAN's shift from spin–orbit coupling, which nothing else has, and a glass's lie in the tails of its bands. No energy has vibrations or temperature.", "known_errors": "Against 10 measured activation energies of H₂'s reaction with dangling bonds and of the H's loss, with zero-point terms, HSE06 was 0.35 eV off on average (16% of their size). That missed our marks, but beat predicting no change between like cases. The others' mean misses were: HISS 0.36 eV (17%), r²SCAN 0.39 eV (18%). At the Si and Ge of a channel, its barriers counted from H₂ in the gas were on average 0.33 eV too low (21%), and its energies to free an H atom 0.48 eV too high (18%). Some of the measured barriers count from H₂ dissolved in the oxide, which could move that first error by 0.1 eV (6%) either way. Those are all in Si, SiGe, SiC or SiO₂, and no other material's, passivant's or step's energy was checked. r²SCAN's anharmonic X–H stretches were on average 2.6% from 12 measured ones, some of them on free surfaces. That failed our check, as it did no better between like cases than predicting no change. Against 10 measured levels of dangling bonds at Si and SiC under SiO₂, HSE06 was 0.58 eV off on average (28% of the gap). That failed our check, as it did no better between like cases than predicting no change. On Si its +1/0 levels were on average 0.31 eV too low (28%), and its 0/−1 levels 0.13 eV too high (12%). On SiC those of a C adatom over a second-layer C, which may not be the measured centre, were 2.01 eV too high (62%). Against 46 measured levels of main-group defects in bulk crystals, placed in the middle of such stacks' channels, HSE06 gave a value for 43, and was 0.13 eV off on average (7% of the gap). That missed our marks, but beat predicting no change between like cases. Against 24 measured levels of transition metals placed likewise, HSE06 was 0.18 eV off on average (13% of the gap). That passed our check. Against 9 measured levels in insulators, which are less surely assigned, HSE06 gave a value for 7, and was 0.54 eV off on average (8% of the insulator's calculated gap), mostly too low. That missed our marks, but beat predicting no change between like cases. Against 36 measured valence offsets at insulators, HSE06 was 0.73 eV off on average (36% of their size), mostly too low. That missed our marks, but beat predicting no change between like cases. HSE06's isotropic hyperfine couplings were a median of 22% from 9 measured ones. That missed our marks, but beat predicting no change between like cases. A 4×4 k-mesh moved r²SCAN's formation energies of seven defects by up to 0.03 eV (about 1%) in a stack on Si that is 12 Å wide, and a Si vacancy's by 0.18 eV (about 5%) in one of 11 Å. The search for forms had one round unless the method says two, and it can miss a lower one, above all in a glass. After one round, a harder search put some charge over 0.1 eV lower in r²SCAN in 18 of 70 random defects, by 0.55 eV on average (19% of those formation energies) and up to 1.3. After two, a third round did so in 8 of 50 others, by 0.47 eV on average (23% of those formation energies) and up to 1.0. A state with fewer than two unpaired electrons had our DFT code's light search for lower electronic states, and its standard one lowered none of 180 such states. In 139 defects, VASP's r²SCAN levels on the same structures differed by 0.02 eV on average (0.8% of the first layer's HSE06 gap). In 73 cases drawn at random, a wider search from another seed found a passivated form over 0.1 eV lower in r²SCAN for 21, by up to 3.44 eV (74% of its binding energy). In 69 cases, VASP's r²SCAN binding energy on the same structures differed by 0.03 eV on average (0.5%).", "notes": ["Bare: Other charges were tried only in r²SCAN, which gave none that HSE06 took up. This cell can't show a shallow level.", "With the passivant: No other charge was run, as no form had an orbital at the defect that could take one in that range. This cell can't show a shallow level."], "conventions": "Edges, levels and orbitals count from each functional's own valence edge of Si, where that layer comes nearest to the bare defect. A built-in field makes that edge vary with depth, which moves any energy that changes the charge. A binding energy is what it takes to remove the passivant, and a reaction energy is negative where passivation gives energy off. An energy at an edge or at mid-gap has the Fermi level there in Si, and each defect in its lowest held charge. Atoms keep their numbers in the clean stack, added ones follow those, and z runs across the layers. Each near atom is at its periodic image nearest the defect, so a bond may cross the cell's edge. An IAO charge is an atom's charge in our DFT code's intrinsic atomic orbitals.", "band_edges_eV": {"HSE06": {"Si": {"valence": 0.0, "conduction": 1.13}, "amorphous SiO₂": {"valence": -3.81, "conduction": 3.66}}, "HISS": {"Si": {"valence": 0.0, "conduction": 1.41}, "amorphous SiO₂": {"valence": -4.31, "conduction": 4.23}}, "TASK": {"Si": {"valence": 0.0, "conduction": 1.0}, "amorphous SiO₂": {"valence": -3.62, "conduction": 4.88}}, "r²SCAN": {"Si": {"valence": 0.0, "conduction": 0.76}, "amorphous SiO₂": {"valence": -3.22, "conduction": 3.14}}, "G₀W₀ from HSE06, in the bulk crystal, on HSE06's scale, with no like correction to the defect's levels": {"known_error": "G₀W₀'s edges aren't shown to be better than the hybrids'. It has no vertex terms or vibrations, its gap of Si is 1.41 eV, or 26% over the 1.12 measured at room temperature, and a start from r²SCAN made seven crystals' gaps 6 to 15% narrower.", "Si": {"valence": -0.55, "conduction": 0.86}}}, "binding_energy_eV": {"against a free H atom and a free F atom": {"with both in charge 0": {"HSE06": 6.84, "HISS": 7.06, "r²SCAN": 7.15}, "at the valence edge": {"HSE06": 6.84, "HISS": 7.06, "r²SCAN": 7.15}, "at mid-gap": {"HSE06": 6.84, "HISS": 7.06, "r²SCAN": 7.15}, "at the conduction edge": {"HSE06": 6.84, "HISS": 7.06, "r²SCAN": 7.15}}}, "reaction_energy_at_mid-gap_eV": {"exchanging atoms with H₂ molecules and F₂ molecules": {"HSE06": -3.79, "HISS": -4.15, "r²SCAN": -3.96}, "from HF": {"HSE06": -0.89, "HISS": -1.11, "r²SCAN": -1.14}}, "effect on the gap of Si": {"bare, it is neutral across the gap; with the passivant, it is neutral across the gap": ["HSE06", "HISS", "r²SCAN"]}, "lowest_held_charges_as_the_Fermi_level_rises_through_that_gap": {"bare": {"HSE06": ["0"], "HISS": ["0"], "TASK": ["0"], "r²SCAN": ["0"]}, "passivated": {"HSE06": ["0"], "HISS": ["0"], "r²SCAN": ["0"]}}, "charge_transition_levels_eV": {"bare": "No deep level was found.", "passivated": "No deep level was found."}, "agreement_of_the_functionals": {"spread_of_the_binding_energy_at_mid-gap": "0.31 eV, or 5% of HSE06's binding energy", "all_give_the_reaction_with_the_elements_one_sign": true, "all_give_one_effect_on_the_gap": true}, "bare_at_mid-gap_in_HSE06": [{"charge": "0", "net_spin_moment_mu_B": 0, "atoms": [{"atom": "Si128", "bonds_angstrom": {"N142": 1.764, "Si117": 2.351, "Si112": 2.376, "Si129": 2.515}, "bond_angles_degrees": [102.6, 103.7, 104.7, 107.9, 115.4, 120.9], "iao_charge": 0.41, "iao_charge_in_the_clean_stack": 0.41}, {"atom": "Si129", "bonds_angstrom": {"O240": 1.678, "Si118": 2.355, "Si119": 2.355, "Si128": 2.515}, "bond_angles_degrees": [103.4, 105.1, 108.6, 108.7, 109.7, 120.7], "iao_charge": 0.53, "iao_charge_in_the_clean_stack": 0.53}], "distances_across_the_defect_angstrom": {"Si128–Si129": 2.51}, "largest_move_of_a_host_atom_angstrom": {"within 5 Å": 0.0, "beyond": 0.0}, "included_correction_for_periodic_images_eV": 0.0}], "passivated_in_HSE06": [{"charge": "0", "net_spin_moment_mu_B": 0, "atoms": [{"atom": "H263", "bonds_angstrom": {"Si128": 1.515}, "iao_charge": -0.16}, {"atom": "F264", "bonds_angstrom": {"Si129": 1.639}, "iao_charge": -0.55}, {"atom": "Si128", "bonds_angstrom": {"H263": 1.515, "N142": 1.747, "Si117": 2.323, "Si112": 2.362}, "bond_angles_degrees": [99.2, 102.2, 103.9, 108.7, 112.3, 126.6], "iao_charge": 0.57, "iao_charge_in_the_clean_stack": 0.41}, {"atom": "Si129", "bonds_angstrom": {"O240": 1.629, "F264": 1.639, "Si119": 2.334, "Si118": 2.342}, "bond_angles_degrees": [95.5, 95.5, 96.8, 115.8, 119.9, 121.2], "iao_charge": 1.04, "iao_charge_in_the_clean_stack": 0.53}], "distances_across_the_defect_angstrom": {"Si128–Si129": 3.74}, "new_bonds_angstrom": {"Si128–H263": 1.52, "Si129–F264": 1.64}, "broken_bonds_angstrom": {"Si128–Si129": 3.74}, "largest_move_of_a_host_atom_angstrom": {"within 5 Å": 0.93, "beyond": 0.06}, "included_correction_for_periodic_images_eV": 0.0, "near_atoms_angstrom": {"Si129": [-0.32, 1.03, -0.05], "H263": [0.36, -1.09, 0.17], "O240": [-0.31, 0.98, 1.58], "Si118": [-2.08, 0.12, -1.29], "Si119": [1.68, 1.34, -1.21], "Si128": [0.76, -2.54, 0.02], "F264": [-0.8, 2.6, -0.15], "Si174": [-1.01, 0.41, 2.92], "O228": [-1.17, -1.18, 2.64], "Si110": [2.21, -0.48, -2.58], "N142": [0.55, -3.21, 1.62], "Si117": [-0.93, -3.36, -1.35], "Si112": [2.8, -2.27, -1.13], "Si157": [-0.93, -2.78, 2.46], "Si109": [1.02, 3.2, -2.55], "Si106": [-2.7, 2.03, -2.54], "Si126": [-1.5, 4.77, 0.09], "Si160": [1.79, -3.91, 2.61], "Si165": [-1.02, 4.45, 2.38], "H132": [1.4, -4.98, 0.28], "Si115": [-3.27, 3.86, -1.16], "Si120": [0.36, 5.06, -1.28], "O195": [3.17, -3.99, 1.78]}}], "hydrogen's_vibrations_in_r²SCAN": {"charge": "0", "stretches_with_only_that_bond's_atoms_moving_per_cm": [{"bond": "Si128–H263", "length_angstrom": 1.517, "with_H": {"harmonic": 1972, "anharmonic_fundamental": 1889}, "with_D": {"harmonic": 1419, "anharmonic_fundamental": 1375}}]}, "higher_forms_with_the_passivant": {"charge 0": {"r²SCAN": [{"eV_higher": 0.47, "net_spin_moment_mu_B": 0, "new_bonds_angstrom": {"Si128–H263": 1.55, "Si129–F264": 1.66}, "broken_bonds_angstrom": {"Si128–Si129": 3.31}}, {"eV_higher": 0.75, "net_spin_moment_mu_B": 0, "new_bonds_angstrom": {"Si128–F264": 1.68, "Si129–H263": 1.54}, "broken_bonds_angstrom": {"Si128–Si129": 3.26}}, {"eV_higher": 1.27, "net_spin_moment_mu_B": 0, "new_bonds_angstrom": {"Si128–F264": 1.68, "Si129–H263": 1.5}, "broken_bonds_angstrom": {"Si128–Si129": 3.68}}]}}, "run_times": ["r²SCAN relaxation in our DFT code, 6 runs (262 atoms): 54 to 420 s each on 16 vCPUs (AMD EPYC, Intel Xeon).", "search of the defect's forms with the learned potential PET-MAD, 4 runs (262 to 264 atoms): 318 to 497 s each on 16 vCPUs (AMD EPYC).", "r²SCAN single point with a search for lower states in our DFT code, 2 runs (262 atoms): 113 to 115 s each on 16 vCPUs (AMD EPYC).", "r²SCAN rough single points on the proposed forms in our DFT code, 4 runs (262 to 264 atoms): 38 to 232 s each on 16 vCPUs (AMD EPYC, Intel Xeon).", "relaxations with a learned potential, and not DFT, 4 runs (262 to 264 atoms): 5 to 18 s each on one shared H100.", "HSE06 relaxation in our DFT code, 2 runs (262 atoms): 13 to 19 s each on one H200.", "HSE06 single point with a search for lower states in our DFT code, 2 runs (262 atoms): 33 to 37 s each on one H200.", "HISS single point with a search for lower states in our DFT code, 2 runs (262 atoms): 49 to 62 s each on one H200.", "TASK single point with a search for lower states in our DFT code, 2 runs (262 atoms): 124 to 135 s each on 16 vCPUs (AMD EPYC).", "r²SCAN relaxation in our DFT code, 5 runs (264 atoms): 12 to 20 s each on one H100.", "r²SCAN single point with a search for lower states in our DFT code (264 atoms): 17 s on one H100.", "HSE06 relaxation in our DFT code (264 atoms): 15 s on one H100.", "HSE06 single point with a search for lower states in our DFT code (264 atoms): 35 s on one H100.", "HISS single point with a search for lower states in our DFT code (264 atoms): 57 s on one H100.", "r²SCAN displacements of hydrogen in our DFT code (264 atoms): 396 s on 16 vCPUs (AMD EPYC 9755)."]}